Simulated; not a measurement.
{"formula": "Ni6Sn2Si", "space_group": "P-62m", "property": "Mössbauer parameters", "of": {"nucleus": "119Sn"}, "method": {"name": "r²SCAN", "program": "dft", "known_error": "In our tests its isomer shifts missed 27 measured ones by 0.12 mm/s on average, and its splittings were typically a quarter off, and too large for tin(II)."}, "notes": ["The parameters are for atoms at rest. Velocities are for the γ ray of 23.87 keV. The splitting has the sign of eQVzz, for the excited level's tabulated quadrupole moment Q of −132 mb (Stone, IAEA, INDC(NDS)-0833, 2021).", "The isomer shift is against CaSnO₃ or SnO₂, from the density at the nucleus by a straight line that is fitted to the measured shifts of 27 sites. How well it ranks similar crystals hasn't been tested.", "Spin–orbit coupling is left out, which can move the gradients at and beside Sn. In our tests it moved some heavy elements' by next to nothing, and Bi's in Bi₂Se₃ by over half."], "values": {"sites": {"Sn": {"isomer_shift_mm_per_s": 1.54, "quadrupole_splitting_mm_per_s": -1.06, "Vzz_1e21_V_per_m2": 12.8, "asymmetry": 0, "Vzz_axis": "along c"}}}, "structure": {"cell": {"a": 6.484, "c": 3.251}, "sites": [["Ni", "3f", 0.2393, 0, 0], ["Ni", "3g", 0.6389, 0, 0.5], ["Sn", "2c", "1/3", "2/3", 0], ["Si", "1b", 0, 0, 0.5]], "relaxed_in": "r²SCAN", "starting_structure": "a calculated one from the Open Quantum Materials Database"}, "ground_state": {"method": "r²SCAN", "program": "dft", "energy_above_hull_meV_per_atom": 86, "magnetic_order": "none"}, "notes_on_the_results": {"notes": ["By Löwdin's projections, Sn's valence shell holds 1.45 s and 3.11 p electrons, of which the p orbital along the axis of Vzz holds 0.94 electrons, and the two across it 1.08 each on average. These counts move charge from anions to cations, so they compare only between sites with like neighbours, and to about 0.03 electron. In our tests an imbalance of under 0.2 electron followed the gradient poorly. In a few test crystals an s electron was worth about +3.6 mm/s of shift, and a p electron −0.4."]}, "run_times": {"this_property": ["r²SCAN single point with electric field gradients (9 atoms, 4,225 k-points): 37 s on 16 vCPUs (Intel Xeon).", "r²SCAN single point with electric field gradients (9 atoms, 2,000 k-points): 2.1 min on 4 vCPUs (Intel Xeon).", "r²SCAN single point (9 atoms, 960 k-points): 85 s on 4 vCPUs (Intel Xeon).", "Together these used 24 vCPU-minutes."]}}